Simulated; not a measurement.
{"formula": "Rb2Te5", "space_group": "C2/m", "property": "Seebeck coefficient against doping and temperature", "of": {"carriers": "holes"}, "method": {"name": "Boltzmann equation at a constant relaxation time, on HSE06's bands with spin–orbit coupling, as our own script fitted them to its levels and r²SCAN's", "program": "The DFT code and BoltzTraP2 26.3.1", "known_error": "In our tests on 16 doped crystals with gaps under 1 eV in r²SCAN, it missed 66 measured coefficients by 20 μV/K in the median, and nine in ten by under 70."}, "notes": ["BoltzTraP2 interpolated the bands from 724 k-points that symmetry leaves distinct, and misses further points near the edges by about 1 meV.", "Each mass is that of one parabolic band with as many holes and the same conductivity or Seebeck coefficient. Those are of the holes alone, and count the undoped crystal's own among them.", "The values without an axis are for grains of all orientations side by side. In so low a symmetry the axes are the conductivity's principal ones, which are found anew at each doping and temperature.", "While one sign of carrier conducts, the coefficient depends on how the relaxation time changes with energy, and not on its length. The second set of values has scattering in proportion to the density of states, which in doped crystals missed measurements by more, nearly always falling short, and sometimes had the wrong sign.", "Doping only moves the Fermi level in the static crystal's bands, which is crude at 10²¹ per cm³. Phonon drag and polarons are left out, and whether the crystal can be so doped or so heated isn't calculated."], "caution": "Some of these results are doubtful; see the notes after them.", "structure": {"cell": {"a": 11.613, "b": 9.101, "c": 5.776, "beta": 116.96}, "sites": [["Rb", "4i", 0.3169, 0, 0.6438], ["Te", "2a", 0, 0, 0], ["Te", "8j", 0.093, 0.2415, 0.7596]], "relaxed_in": "r²SCAN+rVV10", "starting_structure": "a calculated one from the Materials Project"}, "values": {"net_doping_per_cm3": [1e+18, 1e+19, 1e+20, 1e+21], "seebeck_coefficient_microvolt_per_K": {"300 K": [380, 192, 66, 54], "600 K": [490, 301, 157, 91], "900 K": [78, 384, 232, 115]}, "seebeck_coefficient_with_scattering_by_density_of_states_microvolt_per_K": {"300 K": [328, 145, 22, 3], "600 K": [416, 223, 56, -18], "900 K": [314, 282, 105, -8]}, "seebeck_coefficient_by_axis_microvolt_per_K": {"best conducting": {"300 K": [378, 190, 60, 66], "600 K": [479, 286, 130, 109], "900 K": [-255, 366, 194, 135]}, "second": {"300 K": [382, 194, 76, 35], "600 K": [508, 322, 192, 63], "900 K": [508, 407, 274, 84]}, "third": {"300 K": [381, 193, 70, 58], "600 K": [499, 315, 174, 94], "900 K": [396, 390, 247, 118]}}, "conductivity_over_relaxation_time_1e18_per_ohm_m_s": {"300 K": [0.077, 0.75, 6.4, 39], "600 K": [0.068, 0.66, 5.7, 36], "900 K": [0.12, 0.53, 4.7, 32]}, "conductivity_over_relaxation_time_by_axis_1e18_per_ohm_m_s": {"best conducting": {"300 K": [0.14, 1.3, 11, 58], "600 K": [0.11, 1.1, 8.9, 53], "900 K": [0.2, 0.8, 6.6, 47]}, "second": {"300 K": [0.064, 0.63, 5.6, 40], "600 K": [0.06, 0.59, 5.6, 36], "900 K": [0.12, 0.56, 5.3, 32]}, "third": {"300 K": [0.031, 0.31, 2.7, 20], "600 K": [0.029, 0.28, 2.6, 18], "900 K": [0.05, 0.25, 2.2, 16]}}, "undoped_seebeck_coefficient_microvolt_per_K": {"600 K": -261, "900 K": -232}, "undoped_seebeck_coefficient_with_scattering_by_density_of_states_microvolt_per_K": {"600 K": 344, "900 K": 164}, "undoped_seebeck_coefficient_by_axis_microvolt_per_K": {"best conducting": {"600 K": -687, "900 K": -493}, "second": {"600 K": 688, "900 K": 513}, "third": {"600 K": 397, "900 K": 304}}, "undoped_conductivity_over_relaxation_time_1e18_per_ohm_m_s": {"600 K": 0.0055, "900 K": 0.13}, "undoped_conductivity_over_relaxation_time_by_axis_1e18_per_ohm_m_s": {"best conducting": {"600 K": 0.011, "900 K": 0.27}, "second": {"600 K": 0.0038, "900 K": 0.071}, "third": {"600 K": 0.0016, "900 K": 0.034}}, "undoped_carriers_of_each_sign_per_cm3": {"600 K": 3.2e+16, "900 K": 8.3e+17}, "fermi_level_below_the_valence_band_top_eV": {"300 K": [-0.05, 0.02, 0.17, 0.37], "600 K": [-0.16, -0.03, 0.13, 0.35], "900 K": [-0.28, -0.13, 0.07, 0.32]}, "conductivity_mass_in_electron_masses": {"300 K": [0.37, 0.37, 0.44, 0.72], "600 K": [0.42, 0.43, 0.49, 0.79], "900 K": [0.53, 0.54, 0.6, 0.88]}, "seebeck_mass_in_electron_masses": {"300 K": [0.41, 0.41, 0.49, 1.8], "600 K": [0.5, 0.51, 0.7, 1.6], "900 K": [0.74, 0.75, 0.91, 1.4]}, "highest_power_factor_over_relaxation_time_1e10_W_per_m_K2_s": {"300 K": 13, "600 K": 31, "900 K": 44}, "doping_at_that_power_factor_per_cm3": {"300 K": 7e+20, "600 K": 7e+20, "900 K": 7e+20}, "seebeck_coefficient_at_that_power_factor_microvolt_per_K": {"300 K": 67, "600 K": 104, "900 K": 134}, "with_a_coefficient_of_at_least_100_microvolt_per_K": {"highest_power_factor_over_relaxation_time_1e10_W_per_m_K2_s": {"300 K": 3.0}, "doping_at_that_power_factor_per_cm3": {"300 K": 2e+19}, "seebeck_coefficient_at_that_power_factor_microvolt_per_K": {"300 K": 135}}, "gap_of_these_bands_eV": 0.76}, "ground_state": {"method": "r²SCAN+rVV10", "program": "dft", "energy_above_hull_meV_per_atom": 0, "magnetic_order": "none"}, "notes_on_the_results": {"notes": ["The bands are r²SCAN's, corrected by a fit to HSE06's own levels at 39 k-points. Near the edges the fit misses a point that is left out of it by about 3 meV, on average.", "The bands have a gap of 0.76 eV, against a gap of 0.44 eV in r²SCAN with spin–orbit coupling. HSE06 was made self-consistent on a thin k-mesh, which can widen a narrow gap by about 0.05 eV.", "Within 0.3 eV of their top, the valence bands have maxima at Γ (one valley), at the zone-boundary point k = (0, 0, 0.5) (one valley, 0.27 eV lower) and at a point near k = (0.63, 0.5, −0.33) (4 valleys, 0.27 eV lower). Here k is in the reciprocal axes of the conventional cell. Valleys with a barrier of under 15 meV between them count as one.", "The undoped crystal's own electrons and holes change the coefficient by 10 μV/K or more up to 10¹⁹ per cm³ at 900 K, and the second set's often at heavier doping and lower temperature too. Those values hang on the gap, and on giving electrons and holes the same relaxation time.", "The undoped values hang on the gap, and the coefficient above all on the assumption that electrons and holes have the same relaxation time. At 600 and 900 K the two sets disagree even in its sign, so the bands alone don't settle it. At 600 K they hold only for a perfect crystal, since a real one's defects can outnumber so few carriers. At 300 K the gap is too wide for the sums to give them.", "The highest power factor is sought among the dopings of 10¹⁷ to 10²¹ per cm³ that give the coefficient the carriers' own sign, and leave the Fermi level within 0.5 eV of the gap. At 300 K its coefficient is under 100 μV/K in size, so the carriers' own conduction of heat would leave a poor thermoelectric.", "The remaining notes are on the crystal's structure and ground state.", "In r²SCAN+rVV10, a gap as narrow as this crystal's is often half the real one, or less."]}, "run_times": {"this_property": ["r²SCAN single point, 2 runs (7 atoms): 6 s (36 k-points) and 9 s (147 k-points) on 4 vCPUs.", "r²SCAN single point with band energies, 3 runs (7 atoms, 105 k-points): from 12 s (bands at 44 k-points) to 35 s (bands at 173 k-points) on 4 vCPUs (Intel Xeon 6975P-C), summing to 62 s.", "r²SCAN+SOC single point with band energies, 10 runs (7 atoms, 75 k-points): from 10 s (bands at 8 k-points) to 37 s (bands at 131 k-points) on 16 vCPUs (AMD EPYC), summing to 4.0 min.", "Gaussian-process model of a hybrid's correction to the bands, 3 runs: 2 s each on 4 vCPUs (AMD EPYC), summing to 6 s.", "HSE06+SOC single point with band energies, 2 runs (7 atoms, 18 k-points, light settings): 68 s (bands at 13 k-points) and 2.0 min (bands at 18 k-points) on 16 vCPUs (AMD EPYC).", "BoltzTraP2, band interpolation and Boltzmann transport (7 atoms, 6 bands, 724 irreducible k-points): 32 s on 4 vCPUs (AMD EPYC).", "BoltzTraP2, band interpolation and search for valleys (7 atoms, 6 bands, 724 irreducible k-points): 27 s on 4 vCPUs (AMD EPYC).", "Together these used 2.1 vCPU-hours."]}}